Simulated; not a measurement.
{"formula": "BaBi2B4O10", "space_group": "P2_1/c", "property": "point defect", "of": {"defect": "Bi on Ba's site"}, "method": {"name": "DD-RSH-CAM supercell at one k-point, with the atoms held where r²SCAN left them after a search in PBEsol, and corrected for its size", "program": "VASP 6.6.1, with our DFT code for the band gap and the permittivities, and pydefect 0.10.1 for the correction"}, "notes": ["Charges from +3 to +1 were calculated, in a supercell of 136 atoms whose images lie 12.0 Å apart. There, at one mean-value k-point, away from Γ, VASP relaxed ten defect structures with PBEsol, and then, with r²SCAN, the best at each charge that the defect held. A relaxation stops, often at its first step in the second functional, once it is predicted to gain under 4 meV more in the first or 8 meV in the second, and that gain is counted. One that runs out of steps may have up to 50 meV left. The size correction (after Kumagai and Oba) uses a static permittivity of 11.1 to 16.0 by axis.", "Only the nearest neighbours are listed, so longer bonds may be left out.", "In our tests on nine oxides of Zn, Cd or main-group metals, DD-RSH-CAM's gap was always wider than the measured one, by 0.7 eV on average. So this gap may be too wide, and levels may lie nearer one edge or both than is given.", "The remaining notes are on the crystal's structure and ground state.", "With spin–orbit coupling a gap in r²SCAN is usually too narrow, so it needn't be nearer the real one than the gap without."], "caution": "Some of these results are doubtful; see the notes after them.", "values": {"host_band_gap_eV": 5.88, "stable_charges": [1, 0], "further_charges_may_be_stable": true, "transition_levels": [{"charges": "+1/0", "above_valence_band_eV": 3.91, "below_conduction_band_eV": 1.98}]}, "structure": {"cell": {"a": 10.173, "b": 6.392, "c": 12.491, "beta": 102.99}, "sites": [["Ba", "4e", 0.1276, 0.0936, 0.3765], ["Bi", "4e", 0.273, 0.6493, 0.6283], ["Bi", "4e", 0.4834, 0.178, 0.6169], ["B", "4e", 0.0063, 0.1094, 0.1048], ["B", "4e", 0.1971, 0.1292, 0.659], ["B", "4e", 0.2166, 0.5842, 0.3276], ["B", "4e", 0.3879, 0.2049, 0.8297], ["O", "4e", 0.0556, 0.5818, 0.6374], ["O", "4e", 0.0889, 0.2353, 0.5766], ["O", "4e", 0.1264, 0.6641, 0.3996], ["O", "4e", 0.1323, 0.0083, 0.73], ["O", "4e", 0.2733, 0.5024, 0.0966], ["O", "4e", 0.2874, 0.7272, 0.7982], ["O", "4e", 0.2889, 0.2124, 0.2257], ["O", "4e", 0.313, 0.0653, 0.8885], ["O", "4e", 0.4385, 0.124, 0.4054], ["O", "4e", 0.4959, 0.0965, 0.7901]], "relaxed_in": "r²SCAN", "starting_structure": "a calculated one from the Materials Project"}, "ground_state": {"method": "r²SCAN", "program": "our DFT code", "energy_above_hull_meV_per_atom": 0, "magnetic_order": "none"}, "notes_on_the_results": {"notes": ["VASP then ran DD-RSH-CAM on two of the defect's structures and on the perfect cell, with the atoms held. Those are the states that were stable in r²SCAN or might become so, and the hybrid hasn't tested any other charge. The valence-band top is the perfect cell's highest level, moved by r²SCAN's step from its k-point to the true top, and the gap of 5.9 eV is DD-RSH-CAM's by our DFT code. These values leave out spin–orbit coupling, which narrows the ground state's gap by 0.41 eV. DD-RSH-CAM's share of exact exchange falls from 100% at short range to 26% at long range, which is the inverse of the crystal's electronic permittivity, and is half way between at 0.3 Å.", "As the Fermi level rises through the gap, the defect's charge goes from +1 to 0. (+1/0) lies 3.91 eV above the valence-band top and 1.98 eV below the conduction-band bottom. No negative state was found to be stable in the gap (but no starting structure put a second electron into the first one's distortion).", "Counting from the valence-band top, the study from r²SCAN's energies, in HSE06's gap of 4.7 eV, has (+1/0) at 2.83 eV. That puts (+1/0) 1.87 eV below HSE06's conduction-band bottom. That study's energy at a charge of 0 isn't plain r²SCAN's, whose self-interaction tends to spread a carrier. The trapped electron's energy is taken from its orbital, as calculated in the same structure without that carrier.", "At a charge of +1, it has 7 O at 2.30 to 2.83 Å and 2 B at 2.71 to 3.46 Å, where Ba had 12 O at 2.76 to 3.19 Å and 3 B at 3.12 to 3.36 Å (of which 1 B is now 3.69 Å away and 5 O are now 3.32 to 3.56 Å away), and lies 0.6 Å off the site. At a charge of 0, with one unpaired electron and 81% of the atoms' spin on one Bi, it has 7 O at 2.28 to 3.21 Å and 2 B at 3.21 to 3.45 Å, where Ba had 12 O at 2.76 to 3.19 Å and 3 B at 3.12 to 3.36 Å (of which 1 B is now 3.48 Å away and 5 O are now 3.09 to 3.65 Å away), and lies 0.5 Å off the site.", "With self-interaction taken out, the study in r²SCAN traps an electron 1.87 eV from the conduction-band bottom, at a charge of 0. Methods can differ by half an eV or more on such a carrier, even on one structure.", "No run was made at a negative charge, since the search stops where PBEsol shows no level of the defect's own for more electrons, so such a state isn't ruled out.", "The remaining notes are on the crystal's structure and ground state.", "The ground state's band edges weren't searched for again with spin–orbit coupling, so its gap with that may be too wide.", "Without spin–orbit coupling, a wide gap in r²SCAN of an oxide of Bi is typically within about 10% of the measured edge of absorption."], "on_the_method": {"known_error": "This sort of defect wasn't checked systematically, but donors' levels deeper than 0.1 eV were 0.4 eV from measured ones on average, and anion vacancies' 0.2 eV."}}, "run_times": {"this_property": ["Our DFT code, r²SCAN DFPT permittivity and Born charges with their ground state (68 atoms, 18 k-points, further k-points of its own for the field's response): 6 s on one H100 GPU.", "Our DFT code, RPA@r²SCAN dielectric matrix at one q-point with its ground state (68 atoms, 2 k-points, 3,302 empty bands, 100 eV screening cutoff): 6.2 min on 16 vCPUs (AMD EPYC).", "Our DFT code, DD-RSH-CAM single point (68 atoms, 12 k-points): 6.3 min on 32 vCPUs (AMD EPYC).", "Our DFT code, DD-RSH-CAM's screened stand-in single point with band energies (68 atoms, 12 k-points, bands at 2 k-points): 6.2 min on 32 vCPUs (AMD EPYC).", "Our DFT code, r²SCAN single point (68 atoms, 18 k-points): 20 s on 16 vCPUs (AMD EPYC).", "Our DFT code, HSE06 single point with band energies (68 atoms, 12 k-points, bands at 2 k-points): 6.1 min on 32 vCPUs (AMD EPYC).", "Our DFT code, r²SCAN single point with band energies (68 atoms, 30 k-points, bands at 4 k-points): 18 s on 16 vCPUs (AMD EPYC).", "Our DFT code, r²SCAN DFPT Γ-point phonons, permittivity and Born charges with their ground state (68 atoms, 18 k-points, further k-points of its own for the field's response): 7.0 min on 16 vCPUs (AMD EPYC).", "pydefect, finite-size charge corrections, 20 runs: 2 to 8 s each on 4 vCPUs, summing to 93 s.", "Its runs, timed or not, include those on the perfect crystal, and the semilocal search for the defect's structures."]}}